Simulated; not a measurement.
{"formula": "Y4NiRu3", "space_group": "I4/mmm", "property": "magnetic moments under pressure", "method": {"name": "r²SCAN, from cells of slightly less and more volume with the shape and atoms relaxed, at 0 K", "program": "dft", "known_error": "In our tests of r²SCAN on three strongly magnetic metals, the net moment's fall with pressure was within 12% of the measured one in two of them, but three times too small in YFe₂, and in 29 crystals whose d ln m/d ln V was 1 or more, another meta-GGA found no magnetic order in half, and typically differed by a factor of two in the rest."}, "caution": "The crystal's structure or ground state is in some doubt; see the notes after the results.", "values": {"log_moment_slope_with_log_volume": 4.35, "hydrostatic_bulk_modulus_GPa": 109}, "structure": {"cell": {"a": 4.802, "c": 13.507}, "sites": [["Y", "8g", 0, 0.5, 0.1257], ["Ni", "2a", 0, 0, 0], ["Ru", "2b", 0, 0, 0.5], ["Ru", "4e", 0, 0, 0.25]], "relaxed_in": "r²SCAN", "starting_structure": "a calculated one from the Alexandria database"}, "ground_state": {"method": "r²SCAN", "program": "dft", "energy_above_hull_meV_per_atom": 14, "magnetic_order": "ferromagnetic"}, "notes_on_the_results": {"notes": ["With 2% less and more volume (steps of 0.02 in ln V), and the shape and atoms relaxed, in the same magnetic order, the pressure changes by +2.28 and −2.10 GPa, which is a bulk modulus of 109 GPa. Each 1% of volume changes a by 0.33% and c by 0.34%.", "The integral of the spin density's size, which is 0.16 μB per atom, changes by −9.06% when squeezed and by +8.33% when stretched, so d ln m/d ln V is 4.35. The net moment changes by −0.021 and +0.017 μB per formula unit.", "The remaining notes are on the crystal's structure and ground state.", "DFT often gives a metal weak moments that the real one lacks, so this one's may not be real."]}, "run_times": {"this_property": ["r²SCAN relaxation in a fixed cell, 5 runs (8 atoms, 576 k-points, spin-polarised): from 12 s to 35 s (both of those: 3 steps) on 16 vCPUs, summing to 1.9 min."]}}